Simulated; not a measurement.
{"formula": "InNb3O9", "space_group": "P2_1", "property": "surface energy and band edges", "of": {"face": "(1 0 2)", "termination": "2 O, with O at 0.17 Å beneath it as cut"}, "method": {"name": "r²SCAN on a slab", "program": "dft"}, "notes": ["The cut breaks 8.0 Nb–O (1.98 to 2.23 Å) and 6.0 In–O (2.24 to 2.62 Å) bonds per nm², for the two new faces together.", "The slab is bare and stoichiometric. A learned potential (PET-OMat) chose its cut and starting positions, from which r²SCAN relaxed it.", "The remaining notes are on the crystal's structure and ground state.", "In a wide-gap oxide of Ti, V, Nb, Ta, Mo or W, the gap in r²SCAN is typically 0 to 15% below the measured edge of absorption, by our tests."], "caution": "Some of these results are doubtful; see the notes after them.", "values": {"surface_energy_J_per_m2": null, "ionisation_energy_eV": null, "electron_affinity_eV": null}, "structure": {"cell": {"a": 5.095, "b": 7.496, "c": 8.265, "beta": 91.67}, "sites": [["In", "2a", 0.0255, 0, 0.4447], ["Nb", "2a", 0.0096, 0.1989, 0], ["Nb", "2a", 0.4703, 0.7595, 0.6941], ["Nb", "2a", 0.482, 0.243, 0.7011], ["O", "2a", 0.1183, 0.9743, 0.9759], ["O", "2a", 0.1535, 0.6569, 0.7815], ["O", "2a", 0.1513, 0.2956, 0.7919], ["O", "2a", 0.248, 0.2903, 0.4734], ["O", "2a", 0.2661, 0.6808, 0.4715], ["O", "2a", 0.3224, 0.2919, 0.1246], ["O", "2a", 0.3306, 0.6679, 0.1184], ["O", "2a", 0.3201, 0.988, 0.6512], ["O", "2a", 0.3877, 0.9856, 0.3156]], "relaxed_in": "r²SCAN", "starting_structure": "a calculated one from the Alexandria database", "slab": {"atoms": 104, "thickness_A": 12.7, "surface_cell": {"a": 7.5, "b": 13.31, "gamma": 90.0}}}, "ground_state": {"method": "r²SCAN", "program": "dft", "energy_above_hull_meV_per_atom": 58, "magnetic_order": "none"}, "notes_on_the_results": {"notes": ["More than 3.5 Å below the face, neighbouring atoms move 1.0 Å against each other as the slab relaxes, so it may no longer be a piece of this crystal. So its figures are unreliable, and none is given as a value."], "on_the_method": {"known_error": "None applies, since it gives no value."}}, "run_times": {"this_property": ["The learned potential PET-OMat, first guess at the structure, which DFT may not use (26 atoms): 17 s on 4 vCPUs (Intel Xeon).", "The learned potential PET-OMat, screening and relaxations of candidate slabs, 5 runs: from 5.6 min (at most 200 atoms, 1 face) to 13 min (at most 128 atoms, 13 faces) on 16 vCPUs, summing to 45 min.", "r²SCAN relaxation in a fixed cell (104 atoms, 6 k-points, cell with vacuum, 15 steps): 4.2 min on 16 vCPUs (AMD EPYC).", "r²SCAN single point (104 atoms, 6 k-points, cell with vacuum): 55 s on 16 vCPUs (AMD EPYC).", "r²SCAN single point, 4 runs (26 atoms): from 22 s (36 k-points) to 6.5 min (693 k-points) on 4 vCPUs, summing to 7.8 min.", "r²SCAN relaxation in a fixed cell, 4 runs (cell with vacuum): from 54 s (52 atoms, 12 k-points, 12 steps) to 2.8 min (156 atoms, 6 k-points, 12 steps) on 16 vCPUs (AMD EPYC), summing to 6.3 min.", "r²SCAN single point, 7 runs (cell with vacuum): from 16 s (104 atoms, 2 k-points) to 4.1 min (78 atoms, 77 k-points) on 16 vCPUs (AMD EPYC), summing to 8.0 min.", "r²SCAN single point, 2 runs: 23 s (26 atoms, 48 k-points) and 32 s (52 atoms, 6 k-points, cell with vacuum) on 4 vCPUs (AMD EPYC).", "r²SCAN single point with band energies, 2 runs (cell with vacuum): 74 s (78 atoms, 12 k-points, bands at 22 k-points) and 3.5 min (156 atoms, 6 k-points, bands at 14 k-points) on 16 vCPUs (AMD EPYC).", "r²SCAN single point with band energies, 2 runs (26 atoms, bands at 1 k-point): 11 s (16 k-points) and 14 s (24 k-points) on 4 vCPUs (AMD EPYC).", "HSE06 single point with band energies (26 atoms, 16 k-points, bands at 4 k-points): 37 s on 16 vCPUs (AMD EPYC).", "HSE06 single point, 2 runs (cell with vacuum): 61 s (52 atoms, 6 k-points) and 95 s (104 atoms, 2 k-points) on 16 vCPUs (AMD EPYC).", "Together these used 20 vCPU-hours.", "These runs were for 4 cuts of its faces together."]}}